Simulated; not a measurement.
{"formula": "Y3CuSe6", "space_group": "P2_1/m", "property": "refractive index and optical absorption", "method": {"name": "r²SCAN by independent particles, moved to HSE06's gap, without excitons, local fields, phonons or spin–orbit coupling", "program": "dft", "known_error": "In our tests on 54 crystals with direct gaps over 1.2 eV, it missed the refractive index measured below the gap by 3% on average, while Abbe numbers were about a quarter too high, and absorption near the edge was often only half the measured."}, "notes": ["Local fields, which are strong in a molecule or a molecular ion, would lower the index most along its bonds, and can halve the birefringence.", "The onsets share the error of HSE06's gap. In our tests on 80 compounds of Cu or Ag, HSE06 missed the measured gap by 0.35 eV on average, and was usually too narrow.", "The remaining notes are on the crystal's structure and ground state.", "r²SCAN puts Cu's and Ag's filled d levels too high, so such a compound's gap is typically 0.6 to 1.1 eV too narrow, and can close."], "structure": {"cell": {"a": 7.098, "b": 16.886, "c": 7.752, "beta": 90.57}, "sites": [["Y", "2e", 0.2336, 0.25, 0.0572], ["Y", "2e", 0.7623, 0.25, 0.5566], ["Y", "4f", 0.2544, 0.0876, 0.4423], ["Y", "4f", 0.2706, 0.5919, 0.0574], ["Cu", "4f", 0.1076, 0.0294, 0.7981], ["Se", "2e", 0.1128, 0.25, 0.399], ["Se", "2e", 0.8768, 0.25, 0.9015], ["Se", "4f", 0.1055, 0.083, 0.0936], ["Se", "4f", 0.1159, 0.5815, 0.4025], ["Se", "4f", 0.4223, 0.1761, 0.7468], ["Se", "4f", 0.4322, 0, 0.7489], ["Se", "4f", 0.4327, 0.6751, 0.7492]], "relaxed_in": "r²SCAN", "starting_structure": "a guess, made by putting other elements into another crystal's structure, and relaxing or resizing it with learned potentials"}, "values": {"refractive_index_at_long_wavelengths": 3.25, "electronic_permittivity": 11.1, "refractive_index_at_589_nm": 2.95, "refractive_index_at_589_nm_by_polarisation": {"along b": 2.83, "at 40° from a": 2.99, "at 40° from c": 3.03}, "birefringence_at_long_wavelengths": 1.498, "birefringence_at_589_nm": 0.207, "abbe_number": null, "onset_of_direct_absorption_at_1_per_μm_eV": 1.58, "onset_above_band_gap_eV": 0.11, "onset_of_direct_absorption_at_10_per_μm_eV": 1.77, "direct_absorption_at_589_nm_per_μm": 34, "efficiency_of_an_ideal_solar_cell_0.5_μm_thick_by_direct_absorption_percent": 28.7}, "ground_state": {"method": "r²SCAN", "program": "dft", "energy_above_hull_meV_per_atom": 22, "magnetic_order": "none"}, "notes_on_the_results": {"notes": ["Every transition is moved up by 0.55 eV, which makes the least direct gap 1.47 eV, as in HSE06. That is also its band gap.", "The transition across r²SCAN's least direct gap, at Γ, is weak: its Kane energy 2|p|²/m is 0.06 eV, as a mean over polarisations. The first transition at that point whose mean Kane energy is 1 eV or more lies 0.06 eV higher.", "Some polarisation reaches 1 per μm at 1.54 eV, and at 2.15 eV all of them do, a spread of 0.60 eV. The first polarisation lies along b and the last at 41° from c, 90° apart.", "Up to 8 eV, the mean ε₂, smoothed by 0.1 eV, has peaks of 21 at 1.9 eV and 11 at 4.5 eV.", "Light of 589 nm lies above the direct gap, so the index there is the real part of a complex one, which we haven't tested and which can change fast with the wavelength. The mean index doesn't rise from 656 nm to 486, where it is 4.37 and 2.74, so it has no Abbe number.", "The mean indices, the absorption, its onsets and the efficiency are from n and k averaged over the three principal polarisations, whose permittivities are the eigenvalues of the complex tensor. The electronic permittivity is the mean of those eigenvalues in the static limit, and so needn't be the mean index squared. At 589 nm the three polarisations have indices of 2.83, 2.99 and 3.03, and coefficients 4πk/λ of 100, 1.6 and 0.75 per μm. The onsets that are given for single polarisations are for linear ones, which needn't be these. Where the polarisations differ much, a real film or powder can be far from their mean, depending on its grains' size and orientation. Strong transitions at lower photon energies push at least one polarisation's ε₁ near or below zero there. Local fields and those transitions' lifetimes would move and weaken that resonance, so the values at this wavelength are only rough.", "Sunlight (AM1.5G) offers 30.0 mA/cm² above the band gap of 1.47 eV, of which a film 500 nm thick on a mirror, with no reflection at its front, absorbs 26.6. With only the radiative loss of a perfect absorber with that gap, a film's efficiency would be 28.7%."]}, "run_times": {"this_property": ["HSE06 single point with band energies (40 atoms, 6 k-points, bands at 7 k-points): 94 s on 32 vCPUs (Intel Xeon).", "r²SCAN single point with independent-particle optics (40 atoms, 48 k-points, 24-point k-mesh for the optics, 527 bands, k·p interpolation between the k-points): 7.2 min on 16 vCPUs (Intel Xeon).", "r²SCAN single point with independent-particle optics (40 atoms, 48 k-points, 1 k-point for the optics, 118 empty bands): 1.9 min on 16 vCPUs (Intel Xeon).", "Together these used 3.3 vCPU-hours."]}}